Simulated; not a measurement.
{"formula": "PbCu2O2", "space_group": "C2/c", "property": "relaxed structure and ground state", "method": {"name": "B3LYP", "program": "dft", "in_general": "The crystal is relaxed with density functional theory in a plane-wave PAW code, using B3LYP, a hybrid functional that was fitted to molecules, with a fifth of exact exchange, with spin. DFT starts from a learned potential's guess (PET-MAD or PET-OMat) where that lies near the starting structure, and from the starting structure too where the guess goes far. A few collinear magnetic orders are tried wherever a moment survives, and the relaxation keeps the starting symmetry unless such an order lowers it. All this is at 0 K, for perfectly ordered crystals, without zero-point energy, spin–orbit coupling, a Hubbard U or long-range dispersion forces. Here r²SCAN relaxes each crystal first and searches its magnetic orders. B3LYP then relaxes it again on a coarser k-mesh, and its energy is corrected to the usual mesh by the change that r²SCAN shows between the two. In HSE06, where we tested it, that leaves an error of about 2 meV per atom in an insulator, and up to 20 in a metal. Where both functionals give a crystal no moments and a gap of over 0.15 eV, and r²SCAN shows that the coarser mesh displaces its structure, that is corrected in the same way.", "caveats": ["Spin–orbit coupling, which is left out, may narrow this gap. In our tests on 186 insulators with lead, pooled over methods from PBE and r²SCAN to hybrids and G₀W₀, it took 0.3 eV off the gap in the median, and up to 1.4."]}, "values": {"volume_Å3_per_atom": 16.66, "density_g_per_cm3": 7.3, "formation_energy_eV_per_atom": -0.88, "band_gap_eV": 2.48, "least_direct_gap_eV": 2.52, "magnetic_order": "none"}, "structure": {"cell": {"a": 8.427, "b": 8.757, "c": 6.021, "beta": 131.4}, "sites": [["Pb", "4e", 0, 0.358, 0.25], ["Cu", "4a", 0, 0, 0], ["Cu", "4c", 0.25, 0.25, 0], ["O", "8f", 0.1649, 0.1754, 0.1969]], "relaxed_in": "B3LYP", "starting_structure": "a measured one from the Crystallography Open Database", "before_relaxation": {"space_group": "C2/c", "cell": {"a": 8.222, "b": 8.289, "c": 6.015, "beta": 132.62}, "sites": [["Pb", "4e", 0, 0.3725, 0.25], ["Cu", "4a", 0, 0, 0], ["Cu", "4c", 0.25, 0.25, 0], ["O", "8f", 0.1708, 0.1833, 0.2101]]}}, "measured": ["Measured at an unlisted temperature: a = 8.222 Å, b = 8.289 Å, c = 6.015 Å and β = 132.62° (Szillat and Teske, Zeitschrift für anorganische und allgemeine Chemie 620, 1307, 1994; COD 1535315). The relaxed volume is 10.5% larger. In the measured cell, the relaxed fractional coordinates put every atom within 0.12 Å of its measured place."], "notes_on_the_results": {"notes": ["Relaxed PbCu₂O₂: space group C2/c, 10 atoms in the primitive cell, 16.66 Å³ per atom, 7.30 g/cm³", "Neighbours: Pb has 4 O (2 at 2.28 and 2 at 2.59 Å, the nearest two 91° apart) [PbO₄, all to one side, with angles of 82, 89, 91 and 167°]. Cu1 has 2 O at 1.88 Å (180° apart). Cu2 has 2 O at 1.86 Å (180° apart). O has 2 Cu at 1.86 and 1.88 Å (109° apart) and 2 Pb at 2.28 and 2.59 Å. The shortest Cu–Cu distance is 3.01 Å, Pb–Cu 3.43 Å and Pb–Pb 3.69 Å.", "Formation energy: −0.880 eV per atom, from fcc Pb (space group Fm-3m), fcc Cu (space group Fm-3m) and O₂ molecules.", "Magnetism: no moments. No lower state with moments came from a search in r²SCAN, or from a start with high spins in B3LYP.", "r²SCAN had relaxed the crystal to 15.03 Å³ per atom.", "Band gap (B3LYP): 2.48 eV, indirect, from the zone-boundary point k = (0.5, 0.5, 0) to the zone-boundary point k = (0, 1, 0). The least direct gap is 2.52 eV, at the zone-boundary point k = (0, 1, 0). Spin–orbit coupling, which is left out, may narrow this gap. In our tests on 186 insulators with lead, pooled over methods from PBE and r²SCAN to hybrids and G₀W₀, it took 0.3 eV off the gap in the median, and up to 1.4. On this structure r²SCAN's gap is 1.17 eV, and its least direct gap is 1.21 eV. Here k is in the reciprocal axes of the conventional cell."]}, "run_times": {"this_calculation": ["r²SCAN single point, 4 runs (10 atoms): from 6 s (60 k-points) to 12 s (6×6×6 k-mesh) on 4 vCPUs, summing to 33 s.", "r²SCAN relaxation (10 atoms, 60 k-points, 7 steps): 9 s on 4 vCPUs (Intel Xeon 6975P-C).", "B3LYP single point, 2 runs (10 atoms, 60 k-points): 15 s and 25 s (spin-polarised) on 16 vCPUs (AMD EPYC).", "B3LYP single point, 2 runs (10 atoms, 60 k-points): 40 s and 83 s (spin-polarised) on 16 vCPUs (AMD EPYC).", "PBEsol+U single point (10 atoms, 16 k-points, spin-polarised): 6 s on 4 vCPUs (Intel Xeon 6975P-C).", "B3LYP relaxation (10 atoms, 60 k-points, 7 steps): 41 s on 16 vCPUs (AMD EPYC).", "r²SCAN single point with band energies (10 atoms, 60 k-points, bands at 134 k-points): 8 s on 16 vCPUs (AMD EPYC).", "r²SCAN single point with band energies, 2 runs (10 atoms, 60 k-points): 6 s (bands at 15 k-points) and 9 s (bands at 60 k-points) on 4 vCPUs (Intel Xeon).", "B3LYP single point with band energies (10 atoms, 90 k-points, bands at 4 k-points): 48 s on 16 vCPUs (Intel Xeon).", "Together these used 74 vCPU-minutes."]}}